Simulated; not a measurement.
{"formula": "BaEuFe2O5", "space_group": "P4/mmm", "property": "magnetic moments under pressure", "method": {"name": "r²SCAN+U (U = 2.5 eV on Fe), from cells of slightly less and more volume with the shape and atoms relaxed, at 0 K", "program": "dft", "known_error": "In our tests of r²SCAN on three strongly magnetic metals, the net moment's fall with pressure was within 12% of the measured one in two of them, but three times too small in YFe₂, and in 29 crystals whose d ln m/d ln V was 1 or more, another meta-GGA found no magnetic order in half, and typically differed by a factor of two in the rest."}, "notes": ["The remaining notes are on the crystal's structure and ground state.", "r²SCAN can make the volume of a compound of divalent Eu 5% too small. It also binds trivalent Eu too weakly, by about 0.6 eV for each Eu atom beyond its usual error, in our test against measurement.", "r²SCAN+U can choose the wrong magnetic order, or give one to a crystal that really has none."], "caution": "The crystal's structure or ground state is in some doubt; see the notes after the results.", "values": {"log_moment_slope_with_log_volume": 0.13, "hydrostatic_bulk_modulus_GPa": 136}, "structure": {"cell": {"a": 3.954, "c": 7.569}, "sites": [["Ba", "1a", 0, 0, 0], ["Eu", "1b", 0, 0, 0.5], ["Fe", "2h", 0.5, 0.5, 0.2594], ["O", "1c", 0.5, 0.5, 0], ["O", "4i", 0, 0.5, 0.2984]], "relaxed_in": "r²SCAN+U (U = 2.5 eV on Fe)", "starting_structure": "a calculated one from the Materials Project"}, "ground_state": {"method": "r²SCAN+U", "program": "dft", "energy_above_hull_meV_per_atom": 0, "magnetic_order": "antiferromagnetic"}, "notes_on_the_results": {"notes": ["With 2% less and more volume (steps of 0.02 in ln V), and the shape and atoms relaxed, in the same magnetic order, the pressure changes by +2.84 and −2.61 GPa, which is a bulk modulus of 136 GPa. Each 1% of volume changes a by 0.24% and c by 0.52%.", "The integral of the spin density's size, which is 1.66 μB per atom, changes by −0.26% when squeezed and by +0.25% when stretched, so d ln m/d ln V is 0.13.", "The remaining notes are on the crystal's structure and ground state.", "The lowest calculated mixture of competing phases rests on the fitted energy of Fe, with which that metal's compounds are usually off by 0.1 eV for each of its atoms, and seldom by over 0.3. Alloys and other metal-rich compounds of Fe are left out in r²SCAN+U, and one of them might lower the mixture.", "Its Eu has a moment of about 6 μB, which marks it as trivalent, or nearly so. The real trivalent ion has no moment in its ground state, since its orbital moment, which is left out here, cancels its spin. r²SCAN+U also puts its one empty majority-spin 4f level at or just above the Fermi level, which closes any real gap or makes it far too narrow.", "r²SCAN puts europium's filled 4f states too high, which often closes a gap. In that functional the crystal's electrons nearly fill whole bands, so the real one may well be a semiconductor."]}, "run_times": {"this_property": ["r²SCAN+U relaxation in a fixed cell, 6 runs (18 atoms, 392 k-points, spin-polarised): from 26 s (1 step) to 47 s (3 steps) on 16 vCPUs (AMD EPYC), summing to 3.9 min."]}}